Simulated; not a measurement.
{"formula": "TaSbF10", "space_group": "P-1", "property": "relaxed structure and formation energy", "method": {"name": "r²SCAN+rVV10", "program": "dft", "known_error": "On crystals of molecules or chains in our tests, it missed measured formation enthalpies by 0.07 eV per atom and volumes by 3% on average; but in 131 F-rich crystals, r²SCAN+rVV10, mostly without a U, made every volume smaller than the measured one, by 6% on average. Its competing phases and elements may have used any of our builds. Put on one zero, their energies agreed within 0.13 meV per atom in nine of ten, but about one magnetic run in fifty ended in another state."}, "notes": ["The values with spin–orbit coupling rest on a further run, with no atom moved. All the others leave it out.", "The hull is built from a list of measured and predicted phases of these elements, in the same method. Most of those were relaxed by a learned potential and then loosely by DFT, which in a few left the potential's cell as it was.", "In our tests the cohesive energies of 22 transition metals missed by 0.4 eV per atom on average, and a compound carries its elements' errors in proportion.", "A label such as F1 counts that element's sites, in the structure's order.", "The formation energy is relative to bcc Ta, rhombohedral Sb and F₂ molecules.", "Our list of phases has no other structure of this formula, so none was compared.", "The gap of a halide in r²SCAN+rVV10 is typically 25 to 35% too narrow, by our tests."], "caution": "Some of these results are doubtful; see the notes after them.", "values": {"formation_energy_eV_per_atom": -2.964, "energy_above_hull_meV_per_atom": 2, "cohesive_energy_eV_per_atom": 4.63, "band_gap_eV": 5.92, "gap_is_direct": true, "least_direct_gap_eV": 5.92, "density_g_per_cm3": 4.79, "volume_Å3_per_atom": 14.24, "magnetic_order": "none", "formation_energy_with_spin_orbit_eV_per_atom": -2.958, "band_gap_with_spin_orbit_eV": 5.92, "least_direct_gap_with_spin_orbit_eV": 5.92, "dimensions_of_bonding": 1, "is_polar": false, "nearest_neighbours_Å": {"Ta–F": 1.81, "Sb–F": 1.85}, "neighbours": {"Ta": "6 F (4 at 1.81 to 1.86 and 2 at 2.13 to 2.14 Å) [TaF₆ octahedron, uneven bonds, angles 78 to 100°]", "Sb": "6 F at 1.85 to 1.99 Å [SbF₆ octahedron, angles 84 to 98°]", "F1, F2, F3 and F10": "1 Ta at 1.81 to 1.86 Å", "F4 and F7": "1 Sb at 1.99 Å and 1 Ta at 2.13 to 2.14 Å (Sb–F–Ta 173 to 174°)", "F5, F6, F8 and F9": "1 Sb at 1.85 to 1.87 Å"}, "lowest_mixture_of_other_formulas": [{"formula": "TaSb3F20", "space_group": "C2", "share_of_atoms": 0.667, "formation_energy_eV_per_atom": -2.705, "structure_is_by_analogy": true}, {"formula": "TaF5", "space_group": "C2/m", "share_of_atoms": 0.333, "formation_energy_eV_per_atom": -3.488, "structure_is_from": "the Materials Project"}], "energy_above_that_mixture_meV_per_atom": 2}, "structure": {"cell": {"a": 5.563, "b": 7.283, "c": 9.018, "alpha": 86.27, "beta": 72.08, "gamma": 79.37}, "sites": [["Ta", "2i", 0.1703, 0.3708, 0.2168], ["Sb", "2i", 0.4792, 0.2258, 0.6756], ["F", "2i", 0.0158, 0.7821, 0.8334], ["F", "2i", 0.0785, 0.3318, 0.4304], ["F", "2i", 0.2181, 0.5311, 0.0445], ["F", "2i", 0.1726, 0.4281, 0.7135], ["F", "2i", 0.2182, 0.9443, 0.3483], ["F", "2i", 0.283, 0.0619, 0.6421], ["F", "2i", 0.3485, 0.5751, 0.2842], ["F", "2i", 0.3743, 0.1916, 0.8914], ["F", "2i", 0.4326, 0.6917, 0.5305], ["F", "2i", 0.4838, 0.2207, 0.166]], "relaxed_in": "r²SCAN+rVV10", "before_relaxation": {"source": "a guess, made by putting other elements into another crystal's structure, and relaxing or resizing it with learned potentials", "space_group": "P-1", "cell": {"a": 5.738, "b": 7.611, "c": 9.955, "alpha": 87.8, "beta": 74.46, "gamma": 79.97}, "sites": [["Ta", "2i", 0.1514, 0.3855, 0.2275], ["Sb", "2i", 0.4737, 0.2426, 0.6838], ["F", "2i", 0.0169, 0.7583, 0.8382], ["F", "2i", 0.0814, 0.3234, 0.4141], ["F", "2i", 0.1703, 0.56, 0.0907], ["F", "2i", 0.1939, 0.4453, 0.6923], ["F", "2i", 0.2467, 0.9279, 0.3218], ["F", "2i", 0.2653, 0.0839, 0.6732], ["F", "2i", 0.3313, 0.5655, 0.3074], ["F", "2i", 0.3778, 0.2588, 0.8784], ["F", "2i", 0.4441, 0.7133, 0.5075], ["F", "2i", 0.4566, 0.2517, 0.1649]]}}, "notes_on_the_results": {"notes": ["DFT reaches this structure both by itself and after a learned potential has taken the relaxation's first steps. No distortion of lower symmetry was looked for, except any that an order of spins or orbitals brings, so the crystal may be unstable against one.", "The crystal's relaxation moved far from the starting structure.", "Through its 6 F, Ta shares corners with 2 Sb. Through its 6 F, Sb shares corners with 2 Ta.", "The strongest bonds, judged by their lengths, form chains, and the shortest contact between those is F–F at 2.70 Å.", "No moments survive from a start with parallel spins.", "The band gap is direct, at Γ. The valence bands are as high at the zone-boundary point k = (0, 0, 0.5), to within 0.01 eV. Here k is in the reciprocal axes of the conventional cell."]}, "run_times": {"relaxation_and_ground_state": ["The learned potential PET-MAD, first guess at the structure, which DFT may not use (24 atoms): 14 s on 4 vCPUs (AMD EPYC).", "r²SCAN+rVV10 single point, 3 runs (24 atoms): from 8 s (24 k-points) to 11 s (30 k-points, spin-polarised) on 16 vCPUs (AMD EPYC), summing to 30 s.", "r²SCAN+rVV10 relaxation, 5 runs (24 atoms): from 8 s (32 k-points, 2 steps) to 23 s (32 k-points, 10 steps) on 16 vCPUs (AMD EPYC), summing to 72 s.", "r²SCAN+rVV10 single point with band energies, 2 runs (24 atoms, 32 k-points): 9 s (bands at 14 k-points) and 20 s (bands at 130 k-points) on 16 vCPUs (AMD EPYC).", "r²SCAN+rVV10+SOC single point with band energies (24 atoms, 24 k-points, bands at 14 k-points): 22 s on 16 vCPUs (AMD EPYC).", "Together these used 42 vCPU-minutes."]}}